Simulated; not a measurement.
{"formula": "ScPO4", "space_group": "I4_1/amd", "property": "the optical frequencies, with the atoms that move in each", "method": {"name": "lattice dynamics at Γ, starting from the crystal as relaxed in vdW-DF2", "program": "VASP 6.6.1", "run_in": "vdW-DF2", "as_run": ["VASP calculated the vibrations at Γ from displacements in vdW-DF2, for the relaxed crystal."], "in_general": "The harmonic frequencies at the zone centre of the primitive cell are calculated in the ground state's own method and magnetic order, for a metal or an insulator. They leave out the longitudinal shift, anharmonicity and the rest of the zone, so they can't show that a crystal is stable. Against 15 or more crystals' measurements, r²SCAN's and HSE06's highest frequency was typically 2 or 3% off, more if soft. Our DFT code gives the force constants, or VASP the forces on displaced atoms, from which our own scripts take them. The scripts impose the crystal's symmetry and the acoustic sum rule, and find the modes."}, "notes": ["VASP calculated the vibrations at Γ from displacements in vdW-DF2, for the relaxed crystal."], "values": {"lowest_optical_vibration_at_Γ_in_cm⁻¹": 126, "highest_vibration_at_Γ_without_the_longitudinal_shift_in_cm⁻¹": 982}, "structure": {"origin_choice": 2, "cell": {"a": 6.706, "c": 5.92}, "sites": [["Sc", "4a", 0, 0.75, 0.125], ["P", "4b", 0, 0.25, 0.375], ["O", "16h", 0, 0.0706, 0.2064]], "relaxed_in": "vdW-DF2", "starting_structure": "a measured one from the Crystallography Open Database"}, "notes_on_the_results": {"notes": ["Optical vibrations at Γ in cm⁻¹, each with the element that has the largest share of its kinetic energy: 126 (100% O), 178 (×2, 89% O), 217 (×2, 55% Sc), 222 (89% Sc), 248 (×2, 67% Sc), 248 (100% O), 298 (60% Sc), 302 (100% O), 302 (×2, 48% O), 328 (65% O), 334 (×2, 99% O), 410 (100% O), 449 (100% O), 473 (×2, 71% O), 533 (100% O), 554 (×2, 77% O), 612 (59% O), 635 (68% O), 890 (×2, 58% O), 916 (100% O), 937 (100% O), 938 (×2, 59% O), 972 (56% O), 982 (63% O). In a polar crystal these are the transverse frequencies.", "Each element's frequency in cm⁻¹, if one of its atoms moved in every primitive cell, all in step, with the other atoms held, as a root mean square over sites and directions: Sc 257, P 673 and O 557. The root mean square of all the frequencies at Γ, with the three acoustic ones as zero, is 542 cm⁻¹."]}, "run_times": {"this_calculation": ["VASP, vdW-DF2 forces in one displaced cell for Γ phonons, 8 runs (12 atoms, 4×4×4 k-mesh): 67 s to 2.5 min each on 16 vCPUs (AMD EPYC), summing to 12 min."]}}